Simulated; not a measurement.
{"fragment": "Al(C2H5)Cl2", "formula": "AlC2H5Cl2", "face": "D0₂₃-ZrAl₃(110)", "about": "Part of a network of reactions for the thermal atomic layer deposition of ZrAl3 on itself. The slab was cut from the crystal at rev-vdW-DF2's lattice (a = 4.007, c = 17.296 Å), and is 8.6 Å thick, with its lowest 57% of atoms held and Al outermost. In rev-vdW-DF2 it had the lowest surface energy of 26 endings of 5 low-index faces that aren't polar, each in its smallest cell, at chemical potentials midway between those of the film's equilibria with its two neighbouring solids. In rev-vdW-DF2's tests of this slab with Cl, CO and an adatom, a finer k-mesh than the energies' moved an energy of adsorption by up to 0.03 eV (1.9%), a wider cell (where the site was the same) by 0.01 eV (0.7%), and more held layers by 0.05 eV (3.6%), where the percentages are of those energies' mean size. The film is taken to be this form of the crystal, though it may grow in another, or be amorphous.", "method": "Plane-wave PAW DFT. rev-vdW-DF2 made the structures and vibrations, from starts that learned potentials proposed, and r²SCAN+rVV10, optB88-vdW and RPBE are single points on those structures. optB88-vdW is close kin to rev-vdW-DF2, so their agreement shows little, and RPBE has no dispersion, so it binds large fragments too weakly. A star marks what is adsorbed. Each fragment is alone in its cell on a clean face, where a film that grows is crowded and rough. Energies are electronic, with no zero-point energy unless they say so. The slab is Al66Zr18, with its lowest 48 atoms held, in a cell of 1.47 nm² by 27.5 Å, with a dipole correction. Its k-mesh is 2×2 shifted for structures and 3×3 shifted for energies, which are extrapolated from a Gaussian smearing of 0.2 eV. Each energy had a search for lower electronic states. rev-vdW-DF2's also tested for a magnet, and the other methods have spin only where it found one. Free molecules and solids were relaxed in rev-vdW-DF2 too, in cells and meshes of their own, and each method has one cutoff for them and the slab. Atoms count as bonded within 1.22 times the sum of their covalent radii plus 0.1 Å, and hollows of different stacking aren't told apart. Wavenumbers are with the slab held still, so by the reduced mass the stretch of a bond to one of its atoms is too low, by up to about half where that atom is much the lighter.", "search": "The learned potential PET-MAD relaxed 112 starts, which were made by docking it at random sites. It then tried 96 changes to the lowest. Another learned potential relaxed 144 more starts. DFT relaxed 5 of the proposed structures.", "known_errors": ["Against 9 binding energies of H, O and small molecules on Ru, Rh and Ir, derived from measurements, the mean absolute error was 0.33 eV (29% of the mean size) in rev-vdW-DF2, 0.49 (43%) in r²SCAN+rVV10, 0.33 (29%) in optB88-vdW and 0.29 (25%) in RPBE. In rev-vdW-DF2, all of them were too strong. RPBE's error is mostly that of NH₃ and two alkanes, which it binds too weakly or not at all. In rev-vdW-DF2, 7 differences between them of over 0.2 eV (0.61 on average) were 25% off, and 100% had the right sign. So rev-vdW-DF2 missed our pass mark (0.2 eV and 25%, with differences under 50% off and 85% right in sign). Trends between faces are barely tested. No measured case had a halogen, a precursor or a large ligand, or was on Mo or a compound.", "In all 26 whole reactions that were checked against tabulated enthalpies (of metal halides, carbonyls and RuO₄), all four methods put the way from the gaseous precursor to the film too far uphill, by a mean 1.6 to 1.9 eV a molecule (47% to 57% of the mean size). Their spread doesn't show this error, and how it's shared among the steps is unknown.", "A random 75 early fragments were searched again, about three times as hard and from another seed. In rev-vdW-DF2 that found a state over 0.1 eV lower (3% of a mean formation energy) in 6 of them, by at most 0.8 eV. The larger ones among them had had about 50 to 65 starts on PET-MAD, where later ones have 112."], "first_starts_that_became_something_else_on_PET-MAD": {"Al(C2H5)Cl* + Cl*": 3, "AlCl* + C2H5* + Cl*": 1}, "adsorption_energy_eV": {"reaction": "Al(C2H5)Cl2(g) → Al(C2H5)Cl2*", "rev-vdW-DF2": -2.01, "r²SCAN+rVV10": -2.11, "optB88-vdW": -2.0, "RPBE": -1.05, "range": "1.06 eV, 59% of their mean size (0.11 eV without RPBE)", "signs": "agree"}, "formation_energy_eV": {"reaction": "Al(solid) + 2 CH4(g) + 2 HCl(g) → Al(C2H5)Cl2* + 2.5 H2(g)", "rev-vdW-DF2": -2.76, "r²SCAN+rVV10": -2.78, "optB88-vdW": -3.01, "RPBE": -1.54, "range": "1.47 eV, 58% of their mean size (0.25 eV without RPBE)", "signs": "agree"}, "desorption": {"about": "Whole, by detailed balance with an ideal gas, assuming that every collision sticks with no barrier, on 15 sites a nm². It may react sooner. The adsorbate's atoms vibrate harmonically on a rigid slab, with imaginary modes and those under 50 cm⁻¹ raised to that, which understates the entropy of what is loosely bound.", "°C": [200, 300, 400], "rev-vdW-DF2_zero_point_change_on_adsorbing_eV": -0.0, "free_energy_of_adsorption_at_10_Pa_eV": {"rev-vdW-DF2": [-0.65, -0.37, -0.1], "r²SCAN+rVV10": [-0.75, -0.48, -0.21], "optB88-vdW": [-0.64, -0.37, -0.1], "RPBE": [0.31, 0.59, 0.86]}, "log10_rate_constant_per_s": {"rev-vdW-DF2": [-3.1, 0.5, 3.0], "r²SCAN+rVV10": [-4.2, -0.4, 2.2], "optB88-vdW": [-3.0, 0.6, 3.0], "RPBE": [7.2, 9.0, 10.2], "range": [11.4, 9.4, 8.0], "range_without_RPBE": [1.2, 1.0, 0.8]}}, "in_rev-vdW-DF2": {"bonded": "Al to 3 Al and 1 Zr; Cl to 1 Al (×2)", "bonds_to_the_slab_Å": {"Al1–Al(s)": [2.93, 3.06, 3.07], "Al1–Zr(s)": [2.93], "Cl9–Al(s)": [2.32], "Cl10–Al(s)": [2.37]}, "own_bonds_Å": {"Al1–C2": 1.99, "C2–C5": 1.53, "Al1–Cl9": 2.44, "Al1–Cl10": 2.38}, "bader_charge_e": -1.11, "bader_charges_e": {"Al1": 1.36, "C2": -0.64, "C5": 0.02, "Cl9": -0.87, "Cl10": -0.88}, "work_function_eV": {"clean": 4.21, "with_it": 4.46}, "d_band_centre_of_the_bonded_atoms_when_clean_eV": 1.24, "largest_move_of_a_slab_atom_Å": 0.15, "wavenumbers_cm-1": "33 59 60 81 103 118 133 154 176 195 232 243 288 294 563 598 898 930 994 1164 1211 1353 1385 1430 1451 2896 2900 2932 2956 2963", "poses_and_their_eV_above_it_on_the_structures_mesh": [["Al to 3 Al and 1 Zr; Cl to 1 Al (×2)", 0.0], ["Al to 4 Al and 1 Zr; Cl to 1 Al (×2)", 0.02], ["Al to 2 Al and 1 Zr; Cl to 1 Al (×2)", 0.05]], "structure_Å": "Al1 0.00 0.00 1.48; C2 -1.01 -0.85 2.96; H3 -2.01 -0.37 3.01; H4 -0.49 -0.53 3.88; C5 -1.16 -2.37 2.93; H6 -1.77 -2.70 2.06; H7 -0.19 -2.88 2.86; H8 -1.66 -2.76 3.83; Cl9 -0.14 2.28 2.35; Cl10 2.24 -0.36 2.18; Zr(s) -0.10 0.04 -1.45; Al(s) -0.60 2.50 0.09; Al(s) -2.61 0.50 -0.04; Al(s) 2.55 -0.48 -0.16"}, "run_times": ["a search for a fragment's poses with the learned potential PET-MAD (94 atoms): 876 s on 16 vCPUs (Intel Xeon).", "relaxations with a learned potential, and not DFT (94 atoms): 36 s on one shared H100.", "rev-vdW-DF2 relaxation of a slab, 6 runs (84 to 94 atoms): 34 to 306 s each on 16 vCPUs (AMD EPYC, Intel Xeon).", "rev-vdW-DF2 single point on a slab, with a search for lower electronic states, 4 runs (84 to 94 atoms): 20 to 343 s each on 16 vCPUs (AMD EPYC, Intel Xeon).", "r²SCAN+rVV10 single point on a slab, with a search for lower electronic states, 2 runs (84 to 94 atoms): 112 to 187 s each on 16 vCPUs (AMD EPYC).", "optB88-vdW single point on a slab, with a search for lower electronic states, 2 runs (84 to 94 atoms): 71 to 87 s each on 16 vCPUs (AMD EPYC, Intel Xeon).", "RPBE single point on a slab, with a search for lower electronic states, 2 runs (84 to 94 atoms): 29 to 30 s each on 16 vCPUs (AMD EPYC).", "rev-vdW-DF2 force constants of an adsorbate by finite differences in the DFT code, 2 runs (94 atoms): 443 to 662 s each on 16 vCPUs (AMD EPYC, Intel Xeon)."]}